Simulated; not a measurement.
{"material": "amorphous SiO₂/largely crystalline HfO₂ with an oxide layer of 75% Y and 25% Rb", "family": "dipole layers between amorphous silica and largely crystalline hafnia", "design": {"dopant": "Y", "codopant": "Rb", "share": 25}, "added_cations_1e14_per_cm2": {"Rb": 1.81, "Y": 5.44}, "method": "Learned potentials made this structure. NEP89 quenched the two films, and PET-MAD relaxed them, and then, with every mass set to 25 u, melted the middle of the stack at 5000 K, held it at 3200 K for 4.5 ps, cooled it to 1400 K in 9 ps and then to 100 K, and relaxed it. r²SCAN at 500 eV (PAW, Γ point, dipole correction) then relaxed it for up to 12 steps, towards 0.12 eV/Å. Atoms tagged 0 stayed where the potentials put them, and those tagged 2 moved as one body. The undoped stacks' and crystalline oxides' values were calculated beforehand in the DFT code, with the same PAW files. A threshold shift is the vacuum step of a blank, which is the same stack with a layer of HfO₂, less this stack's.", "check_against_measurements": "This method missed its check: for six elements, differences between mean shifts were 0.32 V off, where 0.25 was allowed and predicting no change gives 0.44. That supports a large change's direction, and not its size. The other quantities are unchecked. No measured shift was compared for Rb. Measured with Y alone, in other stacks: −0.14 V for 0.1 nm of its oxide, and −0.22 V for 0.7 nm (Zheng et al., IEEE Transactions on Electron Devices, 2022).", "limits": "There is no silicon channel, gate metal or fixed charge, and the layer was put at the interface by hand. The potentials have no explicit long-range electrostatics. PET-MAD's energies favour large dipoles more than r²SCAN's do, so it probably exaggerates differences between layers. The slab's free faces can set its gap. The melt's height is fixed by an assumed volume for each oxide, which the added thickness mostly repeats.", "note": "This is one small glass. Its step scatters from glass to glass by 0.6 to 1.2 V, depending on the layer, so only the mean of many is a prediction. A state's shares are as the DFT code divides it among the atoms, and another division would give other shares.", "zero_of_the_shifts": "The blank only adds HfO₂ to HfO₂, which should shift nothing, yet its vacuum step lies 0.26 ± 0.05 V from that of the stack with no layer, for an unknown cause. So the zero of these shifts is unsure by about that much, and those from the blank were mostly more negative than the measured ones.", "threshold_shift_of_all_cells_V": {"mean": -1.014, "standard_error": 0.09, "cells": 125, "mean_from_the_stack_with_no_layer": -0.749}, "r2SCAN": {"vacuum_step_hafnia_less_silica_eV": -0.649, "slab_gap_eV": 4.078, "highest_filled_state_shares": {"O": 0.92, "Si": 0.06, "Hf": 0.0, "Y": 0.0, "Rb": 0.02}, "lowest_empty_state_shares": {"O": 0.61, "Si": 0.13, "Hf": 0.13, "Y": 0.13, "Rb": 0.01}, "threshold_shift_V": -0.628, "largest_force_left_eV_per_angstrom": 0.233, "dopants": {"Rb": {"effective_coordination_number": 5.63, "oxygen_bond_angstrom": 2.931, "share_of_its_oxygens_on_Si": 0.91, "share_of_its_oxygens_on_Hf": 0.18}, "Y": {"effective_coordination_number": 4.89, "oxygen_bond_angstrom": 2.245, "share_of_its_oxygens_on_Si": 0.61, "share_of_its_oxygens_on_Hf": 0.57}}, "Si_O_Si_bridges": 39, "oxygens_on_one_Si": 18, "O_O_bonds": 0}, "structure_from_the_learned_potentials": {"cell_angstrom": [10.5, 10.5, 29.0], "elements": "O O O O O O Si O Si Si Si O O O O O Si Si Si O O O O O O Si Si Si O O O Si O O O O Si O O O O Si O O O O Si Si O O Si Si O O Si O O O O O Si Si Si Si O O O Si O O O Si O O Hf O O Hf Hf Hf O O O Hf O O O O Hf O O O Hf O O Hf O O O O Hf O Hf O O Hf O O O O O O Hf Hf Hf O Hf Hf O O O Hf Hf O Hf O O O Hf O Hf O O O O O O O O Hf Hf O O Hf O Y Rb O Rb O Y O O O O Y O O Y Y O Y", "tags": "010001100100101110101101100111011110100001101111011100001100000110101010222211121121122122122121222111221222211122111111122211121211212121222211111111111111111111", "positions_angstrom": [[2.609, 7.785, 8.171], [9.623, 9.266, 13.589], [5.663, 5.964, 8.388], [4.306, 8.141, 6.222], [8.296, 1.01, 6.059], [10.487, 0.459, 11.239], [8.296, 3.295, 11.124], [8.242, 5.737, 7.383], [5.286, 4.387, 8.322], [10.209, 8.078, 14.455], [10.488, 8.053, 6.336], [6.395, 3.799, 7.312], [1.609, 5.73, 12.438], [2.153, 3.563, 5.602], [5.219, 3.76, 9.801], [1.376, 2.03, 9.63], [8.623, 2.641, 14.226], [8.825, 5.439, 5.896], [1.3, 8.193, 9.008], [3.838, 4.085, 7.66], [4.844, 1.089, 10.018], [9.486, 6.641, 14.221], [0.274, 1.742, 5.892], [7.681, 4.735, 10.981], [6.237, 8.875, 15.312], [6.728, 1.001, 6.389], [0.624, 3.317, 6.137], [4.87, 7.939, 15.577], [7.122, 6.965, 12.214], [7.278, 1.823, 14.579], [6.477, 1.127, 8.017], [5.81, 0.139, 9.137], [8.845, 2.826, 12.556], [6.962, 9.959, 9.987], [8.531, 4.188, 14.733], [6.797, 8.0, 7.407], [0.459, 3.342, 9.289], [1.538, 8.068, 5.819], [9.853, 0.628, 8.087], [2.889, 5.972, 6.147], [6.051, 10.086, 5.966], [0.737, 5.969, 11.134], [2.575, 0.553, 11.521], [4.785, 4.361, 5.243], [3.76, 9.154, 15.785], [0.837, 4.652, 10.126], [3.523, 1.312, 12.656], [1.382, 0.578, 10.401], [9.567, 6.902, 5.598], [9.389, 2.91, 9.91], [5.374, 2.446, 10.705], [8.064, 6.366, 11.136], [9.976, 4.324, 5.567], [4.895, 9.647, 8.287], [7.15, 6.618, 8.2], [6.222, 2.207, 5.406], [9.672, 6.291, 11.387], [1.482, 9.768, 9.438], [7.487, 4.775, 5.133], [0.604, 3.731, 7.691], [3.409, 4.463, 6.126], [5.507, 8.925, 6.969], [6.265, 3.812, 5.692], [9.028, 5.576, 15.381], [1.28, 7.296, 10.332], [0.049, 7.833, 7.988], [10.098, 8.436, 16.076], [2.859, 7.511, 6.587], [7.808, 6.956, 9.62], [9.984, 9.557, 5.988], [10.038, 2.021, 14.702], [9.77, 0.587, 6.48], [8.855, 3.68, 21.852], [1.862, 8.931, 21.859], [7.105, 10.344, 22.338], [3.605, 1.285, 23.867], [8.802, 7.148, 18.292], [3.838, 0.897, 18.31], [2.0, 3.648, 19.627], [5.357, 2.432, 23.44], [1.924, 5.071, 18.266], [7.042, 2.377, 20.208], [3.61, 8.976, 23.818], [2.081, 2.245, 15.807], [5.28, 4.793, 18.133], [1.858, 6.209, 22.05], [7.108, 6.535, 23.862], [1.14, 0.209, 15.779], [7.106, 5.094, 22.336], [1.857, 3.681, 21.855], [0.088, 4.609, 20.047], [5.36, 3.678, 21.854], [3.606, 10.344, 22.341], [6.438, 7.363, 19.261], [8.856, 8.928, 21.856], [1.833, 8.736, 16.378], [0.108, 6.535, 23.864], [5.355, 0.957, 22.052], [7.107, 1.286, 23.862], [9.134, 1.873, 18.893], [10.419, 5.972, 18.204], [3.621, 4.842, 20.16], [8.856, 2.432, 23.438], [3.608, 3.726, 23.812], [2.634, 6.874, 16.536], [1.859, 7.68, 23.442], [1.857, 0.958, 22.051], [0.106, 1.286, 23.865], [3.609, 6.533, 23.863], [7.055, 4.877, 20.118], [8.708, 4.594, 18.147], [3.596, 2.34, 19.716], [0.107, 10.345, 22.34], [3.607, 5.094, 22.336], [7.081, 5.877, 18.165], [10.379, 5.47, 16.285], [5.359, 3.487, 19.724], [3.692, 6.146, 18.118], [1.607, 2.265, 17.94], [3.615, 7.648, 19.416], [4.427, 2.583, 12.022], [5.358, 7.681, 23.438], [1.857, 2.431, 23.44], [0.106, 8.977, 23.816], [5.353, 8.837, 19.764], [3.623, 10.156, 20.173], [2.402, 1.727, 13.754], [8.857, 0.956, 22.05], [1.892, 8.946, 19.748], [5.355, 8.929, 21.853], [7.201, 0.885, 18.789], [5.631, 2.058, 18.197], [5.358, 6.206, 22.048], [8.363, 10.428, 17.436], [7.104, 8.977, 23.812], [5.439, 10.08, 18.118], [7.107, 3.728, 23.814], [2.543, 4.036, 15.362], [0.104, 3.728, 23.811], [0.107, 5.096, 22.337], [8.858, 7.681, 23.441], [8.858, 6.208, 22.05], [3.821, 1.456, 16.322], [8.696, 3.54, 19.824], [2.242, 10.007, 18.011], [8.77, 0.576, 9.842], [5.998, 4.916, 13.654], [4.612, 0.326, 13.278], [4.917, 8.364, 11.773], [0.977, 7.755, 18.407], [0.448, 0.428, 13.58], [0.385, 10.226, 20.048], [4.386, 6.967, 14.373], [6.96, 10.099, 20.237], [5.237, 7.092, 16.95], [5.544, 0.485, 15.172], [7.036, 2.237, 10.85], [7.702, 6.178, 16.124], [2.383, 5.971, 14.448], [7.999, 8.471, 16.7], [1.354, 8.051, 14.384], [0.022, 0.528, 17.982]]}, "structure_after_r2SCAN": {"cell_angstrom": [10.5, 10.5, 29.0], "elements": "O O O O O O Si O Si Si Si O O O O O Si Si Si O O O O O O Si Si Si O O O Si O O O O Si O O O O Si O O O O Si Si O O Si Si O O Si O O O O O Si Si Si Si O O O Si O O O Si O O Hf O O Hf Hf Hf O O O Hf O O O O Hf O O O Hf O O Hf O O O O Hf O Hf O O Hf O O O O O O Hf Hf Hf O Hf Hf O O O Hf Hf O Hf O O O Hf O Hf O O O O O O O O Hf Hf O O Hf O Y Rb O Rb O Y O O O O Y O O Y Y O Y", "tags": "010001100100101110101101100111011110100001101111011100001100000110101010222211121121122122122121222111221222211122111111122211121211212121222211111111111111111111", "positions_angstrom": [[2.609, 7.785, 8.171], [9.38, 9.959, 13.692], [5.663, 5.964, 8.388], [4.306, 8.141, 6.222], [8.296, 1.01, 6.059], [10.509, 0.508, 11.16], [8.342, 3.267, 11.153], [8.242, 5.737, 7.383], [5.286, 4.387, 8.322], [10.126, 8.698, 14.317], [10.488, 8.053, 6.336], [6.395, 3.799, 7.312], [1.463, 5.776, 12.451], [2.153, 3.563, 5.602], [5.326, 3.765, 9.78], [1.397, 2.083, 9.6], [8.598, 3.124, 14.246], [8.825, 5.439, 5.896], [1.303, 8.215, 9.003], [3.838, 4.085, 7.66], [4.879, 1.114, 10.03], [9.171, 7.398, 14.129], [0.274, 1.742, 5.892], [7.737, 4.704, 11.059], [6.198, 9.111, 15.006], [6.728, 1.001, 6.389], [0.624, 3.317, 6.137], [4.832, 8.229, 15.32], [6.991, 6.93, 12.205], [7.247, 2.375, 14.643], [6.477, 1.127, 8.017], [5.807, 0.145, 9.135], [8.995, 2.77, 12.572], [6.95, 9.956, 9.988], [8.496, 4.744, 14.164], [6.797, 8.0, 7.407], [0.44, 3.369, 9.287], [1.538, 8.068, 5.819], [9.853, 0.628, 8.087], [2.889, 5.972, 6.147], [6.051, 10.086, 5.966], [0.638, 6.03, 11.128], [2.611, 0.677, 11.474], [4.785, 4.361, 5.243], [3.842, 9.554, 15.475], [0.727, 4.702, 10.127], [3.438, 1.571, 12.608], [1.423, 0.622, 10.359], [9.567, 6.902, 5.598], [9.388, 2.883, 9.903], [5.416, 2.474, 10.71], [7.989, 6.357, 11.17], [9.976, 4.324, 5.567], [4.895, 9.647, 8.287], [7.15, 6.618, 8.2], [6.222, 2.207, 5.406], [9.598, 6.407, 11.42], [1.522, 9.793, 9.417], [7.487, 4.775, 5.133], [0.604, 3.731, 7.691], [3.409, 4.463, 6.126], [5.507, 8.925, 6.969], [6.265, 3.812, 5.692], [8.838, 6.064, 15.046], [1.229, 7.328, 10.324], [0.049, 7.833, 7.988], [10.222, 8.974, 15.973], [2.859, 7.511, 6.587], [7.784, 6.916, 9.632], [9.984, 9.557, 5.988], [10.022, 2.683, 14.894], [9.77, 0.587, 6.48], [8.655, 4.11, 21.544], [1.662, 9.361, 21.551], [6.906, 10.774, 22.029], [3.406, 1.715, 23.558], [8.639, 7.516, 17.868], [3.544, 1.306, 18.114], [1.812, 4.028, 19.349], [5.157, 2.862, 23.132], [1.74, 5.307, 17.861], [6.839, 2.765, 19.883], [3.411, 9.406, 23.509], [1.944, 2.71, 15.596], [5.07, 5.197, 17.868], [1.659, 6.639, 21.741], [6.908, 6.965, 23.553], [1.062, 0.711, 15.391], [6.907, 5.524, 22.028], [1.658, 4.111, 21.547], [-0.102, 4.91, 19.721], [5.161, 4.108, 21.545], [3.407, 10.774, 22.033], [6.309, 7.787, 19.024], [8.657, 9.359, 21.547], [1.916, 9.388, 15.851], [-0.091, 6.965, 23.556], [5.156, 1.387, 21.744], [6.908, 1.716, 23.554], [8.919, 2.225, 18.538], [10.227, 6.254, 17.932], [3.384, 5.288, 19.838], [8.657, 2.862, 23.129], [3.409, 4.157, 23.503], [2.302, 7.471, 16.427], [1.66, 8.11, 23.133], [1.658, 1.389, 21.743], [-0.093, 1.717, 23.556], [3.41, 6.963, 23.554], [6.875, 5.265, 19.813], [8.508, 4.963, 17.849], [3.414, 2.758, 19.516], [-0.092, 10.776, 22.032], [3.408, 5.524, 22.027], [6.875, 6.302, 17.894], [10.221, 5.9, 15.893], [5.168, 3.893, 19.426], [3.437, 6.534, 17.891], [1.528, 2.514, 17.712], [3.46, 8.071, 19.128], [4.392, 2.76, 11.923], [5.158, 8.111, 23.129], [1.658, 2.862, 23.131], [-0.093, 9.407, 23.507], [5.168, 9.247, 19.442], [3.426, 10.577, 19.861], [2.235, 2.195, 13.498], [8.658, 1.386, 21.741], [1.646, 9.241, 19.498], [5.156, 9.359, 21.544], [6.98, 1.278, 18.463], [5.365, 2.438, 17.917], [5.158, 6.636, 21.739], [8.057, 10.792, 17.037], [6.905, 9.408, 23.504], [5.206, 10.485, 17.773], [6.908, 4.158, 23.505], [2.639, 4.45, 15.233], [-0.095, 4.158, 23.502], [-0.092, 5.526, 22.029], [8.658, 8.111, 23.132], [8.659, 6.638, 21.742], [3.606, 1.746, 16.079], [8.498, 3.892, 19.515], [1.973, 10.237, 17.698], [8.766, 0.541, 9.829], [5.642, 4.978, 13.756], [4.518, 0.69, 13.367], [5.049, 8.672, 11.879], [0.681, 7.674, 18.931], [0.166, 1.124, 13.375], [0.183, 10.622, 19.699], [4.174, 7.266, 14.202], [6.755, 10.525, 19.919], [5.039, 7.426, 16.727], [5.495, 0.792, 15.26], [7.063, 2.224, 10.932], [7.462, 6.464, 15.822], [2.131, 6.335, 14.41], [8.012, 8.808, 16.262], [1.211, 8.542, 13.981], [-0.212, 0.848, 17.631]]}, "run_times": ["melt and quench of 2 cells with the learned potential PET-MAD, 64 runs (162 atoms): 2,376 to 4,956 s each on 4 vCPUs (AMD EPYC, Intel Xeon).", "r²SCAN relaxation, 126 runs (162 atoms): 130 to 880 s each on 16 vCPUs (AMD EPYC, Intel Xeon).", "HSE06 single point, 4 runs (162 atoms): 788 to 1,684 s each on 16 vCPUs (Intel Xeon)."]}